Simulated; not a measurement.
{"formula": "HfB2", "space_group": "P6/mmm", "property": "relaxed structure and ground state", "method": {"name": "revPBE+D3", "program": "dft", "in_general": "The crystal is relaxed with density functional theory in a plane-wave PAW code, using revPBE+D3, with spin. That is revPBE, a GGA functional, with the D3(BJ) correction for dispersion forces. DFT starts from a learned potential's guess (PET-MAD or PET-OMat) where that lies near the starting structure, and from the starting structure too where the guess goes far. A few collinear magnetic orders are tried wherever a moment survives, and the relaxation keeps the starting symmetry unless such an order lowers it. All this is at 0 K, for perfectly ordered crystals, without zero-point energy, spin–orbit coupling or a Hubbard U."}, "structure": {"cell": {"a": 3.114, "c": 3.443}, "sites": [["Hf", "1a", 0, 0, 0], ["B", "2d", "1/3", "2/3", 0.5]], "relaxed_in": "revPBE+D3", "starting_structure": "a measured one from the Crystallography Open Database", "before_relaxation": {"space_group": "P6/mmm", "cell": {"a": 3.14, "c": 3.48}, "sites": [["Hf", "1a", 0, 0, 0], ["B", "2d", "1/3", "2/3", 0.5]]}}, "values": {"volume_Å3_per_atom": 9.64, "density_g_per_cm3": 11.5, "formation_energy_eV_per_atom": -1.127, "band_gap_eV": 0.0, "magnetic_order": "none"}, "measured": ["Measured at an unlisted temperature: a = 3.140 Å and c = 3.480 Å (Holleck, Journal of Nuclear Materials, 1967; COD 1510711). The relaxed volume is 2.7% smaller."], "notes_on_the_results": {"notes": ["Relaxed HfB₂: space group P6/mmm, 3 atoms in the primitive cell, 9.64 Å³ per atom, 11.50 g/cm³", "Neighbours: Hf has 12 B at 2.49 Å and 8 Hf (6 at 3.11 and 2 at 3.44 Å). B has 3 B at 1.80 Å and 6 Hf at 2.49 Å.", "Formation energy: −1.127 eV per atom, from hcp Hf (space group P6_3/mmc) and α-rhombohedral B (space group R-3m).", "Magnetism: no moments. No lower state came from starting with parallel spins.", "Band gap (revPBE+D3): none, so it is a metal. Its electrons could fill whole bands, but these overlap the next by at least 1.27 eV. The density of states at the Fermi level, averaged over about 0.1 eV, is 0.09 per eV per atom."]}, "run_times": {"this_calculation": ["revPBE+D3 single point, 4 runs (3 atoms): from 2 s (448 k-points, spin-polarised) to 3 s (1,210 k-points, spin-polarised, light settings) on 4 vCPUs, summing to 9 s.", "revPBE+D3 relaxation, 2 runs (3 atoms): 4 s (1,584 k-points, 5 steps) and 20 s (8,379 k-points, 6 steps) on 4 vCPUs (AMD EPYC).", "revPBE+D3 single point with band energies (3 atoms, 2,028 k-points, bands at 500 k-points): 3 s on 4 vCPUs (AMD EPYC).", "s-dftd3, D3 dispersion energies at several volumes (3 atoms): 1 s on 4 vCPUs (Intel Xeon).", "Together these used 2.5 vCPU-minutes."]}}